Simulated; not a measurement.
{"formula": "MnB4", "space_group": "Pnnm", "property": "relaxed structure and ground state", "method": {"name": "r²SCAN0", "program": "dft", "in_general": "The crystal is relaxed with density functional theory in a plane-wave PAW code, using r²SCAN0, a hybrid of r²SCAN with a quarter of exact exchange, with spin. DFT starts from a learned potential's guess (PET-MAD or PET-OMat) where that lies near the starting structure, and from the starting structure too where the guess goes far. A few collinear magnetic orders are tried wherever a moment survives, and the relaxation keeps the starting symmetry unless such an order lowers it. All this is at 0 K, for perfectly ordered crystals, without zero-point energy, spin–orbit coupling, a Hubbard U or long-range dispersion forces. Here r²SCAN relaxes each crystal first and searches its magnetic orders. r²SCAN0 then relaxes it again on a coarser k-mesh, and its energy is corrected to the usual mesh by the change that r²SCAN shows between the two. In HSE06, where we tested it, that leaves an error of about 2 meV per atom in an insulator, and up to 20 in a metal. Where both functionals give a crystal no moments and a gap of over 0.15 eV, and r²SCAN shows that the coarser mesh displaces its structure, that is corrected in the same way.", "caveats": ["In a magnetic alloy or element, r²SCAN0 has several states of the d orbitals, and one of lower symmetry may lie below this one. In our tests in HSE06 one did in four of eight such metals, by 0.04 to 0.21 eV per atom."]}, "notes": ["r²SCAN0 began from r²SCAN's result, and ran on a coarser k-mesh. Its energy is corrected to the usual mesh by the change that r²SCAN shows between the two, which in a metal leaves it uncertain by 5 to 20 meV per atom."], "caution": "Some of these results are doubtful; see the notes after them.", "values": {"volume_Å3_per_atom": 7.08, "density_g_per_cm3": 4.61, "formation_energy_eV_per_atom": 0.101, "band_gap_eV": 0.0, "magnetic_order": "antiferromagnetic", "net_spin_moment_μB_per_formula_unit": 0.0, "largest_atomic_spin_moment_μB": 1.01}, "structure": {"cell": {"a": 4.548, "b": 5.319, "c": 2.925}, "sites": [["Mn", "2a", 0, 0, 0], ["B", "4g", 0.165, 0.3738, 0], ["B", "4g", 0.2381, 0.6863, 0]], "relaxed_in": "r²SCAN0", "starting_structure": "a calculated one from the Materials Project", "before_relaxation": {"space_group": "P2_1/c", "cell": {"a": 5.422, "b": 5.327, "c": 5.455, "beta": 114.82}, "sites": [["Mn", "4e", 0.2287, 0.0006, 0.2223], ["B", "4e", 0.1352, 0.6871, 0.362], ["B", "4e", 0.1707, 0.1299, 0.8244], ["B", "4e", 0.3367, 0.6293, 0.1582], ["B", "4e", 0.3706, 0.1814, 0.6255]]}}, "notes_on_the_results": {"notes": ["Relaxed MnB₄: space group Pnnm, 10 atoms in the primitive cell, 7.08 Å³ per atom, 4.61 g/cm³", "The crystal began in space group P2_1/c with 20 atoms in the primitive cell, and ended within 0.03 Å of this higher symmetry.", "Neighbours: Mn has 12 B at 1.99 to 2.22 Å. B1 has 5 B at 1.70 to 2.01 Å and 3 Mn (1 at 2.12 and 2 at 2.22 Å). B2 has 4 B (1 at 1.70, 2 at 1.82 and 1 at 1.86 Å) and 3 Mn (1 at 1.99 and 2 at 2.13 Å). The shortest Mn–Mn distance is 2.93 Å.", "DFT ends in this structure both from the starting structure and from a learned potential's guess. Those two relaxations were in r²SCAN, from whose result r²SCAN0 went on.", "Formation energy: 0.101 eV per atom, from antiferromagnetic δ-Mn (space group Im-3m, not its usual form) and α-rhombohedral B (space group R-3m).", "Magnetism: antiferromagnetic, with no net moment. Spins are parallel out to 2.93 Å, and opposed in all of the Mn–Mn pairs at 3.79 Å and in none at 4.55 Å. The spins form alternating (010) layers, 2.7 Å apart. The moments within atomic spheres, whose radii are about 0.4 of each atom's shortest bond and so grow with it, are Mn ±1.01 μB. This order is the lowest that a search in r²SCAN found from 26 collinear starts.", "A second start, with a U on the open shells, didn't converge in at least one of the states that were compared. So a lower state may have been missed, which can lie 0.2 eV per atom below this one. In a magnetic alloy or element, r²SCAN0 has several states of the d orbitals, and one of lower symmetry may lie below this one. In our tests in HSE06 one did in four of eight such metals, by 0.04 to 0.21 eV per atom.", "r²SCAN had relaxed the crystal to 7.20 Å³ per atom.", "The first relaxation, in r²SCAN, raised the symmetry, so r²SCAN0 was also started from the starting structure. That start ended within 20 meV per atom of the first, which is too near to rank them on these k-meshes. The first one's result is given.", "Band gap (r²SCAN0): none, so it is a metal."]}, "run_times": {"this_calculation": ["r²SCAN single point, 7 runs (20 atoms): from 9 s (96 k-points, spin-polarised) to 23 s (72 k-points, spin-polarised) on 4 vCPUs, summing to 1.7 min.", "r²SCAN single point, 66 runs: from 4 s (20 atoms, 264 k-points, light settings) to 55 s (20 atoms, 252 k-points, spin-polarised, light settings) on 16 vCPUs, summing to 17 min.", "r²SCAN relaxation, 6 runs (20 atoms): from 6 s (5×5×5 k-mesh, 2 steps) to 44 s (252 k-points, spin-polarised, 10 steps) on 16 vCPUs (AMD EPYC), summing to 2.9 min.", "r²SCAN0 single point, 5 runs (20 atoms, 96 k-points, spin-polarised): 7.7 to 44 min each on 16 vCPUs, summing to 1.7 h.", "r²SCAN0 single point, with its SCF unconverged, 2 runs (20 atoms, 96 k-points, spin-polarised): 5.2 to 5.5 min each on 16 vCPUs.", "r²SCAN0 single point, 3 runs (20 atoms, 96 k-points): from 20 s to 1.9 min (spin-polarised) on 16 vCPUs, summing to 3.1 min.", "r²SCAN0 relaxation, 4 runs (20 atoms, 96 k-points, spin-polarised): from 30 min (10 steps) to 55 min (9 steps) on 16 vCPUs, summing to 2.5 h.", "r²SCAN0 relaxation (20 atoms, 96 k-points, 8 steps): 1.7 min on 16 vCPUs (AMD EPYC).", "Together these used 77 vCPU-hours."]}}